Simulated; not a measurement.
{"formula": "RuSi", "space_group": "P2_13", "property": "point defect", "of": {"defect": "Ru vacancy"}, "method": {"name": "HSE06 supercell at one k-point, with the atoms relaxed from where r²SCAN left them after a search in PBEsol, and corrected for its size, with r²SCAN's changes of energy in a larger supercell of 160 atoms", "program": "VASP 6.6.1, with our DFT code for the band gap and the permittivities, our DFT code for the step to the valence-band top and the gap's change on relaxing, and pydefect 0.10.1 for the correction", "known_error": "This sort of defect wasn't checked systematically, but donors' levels deeper than 0.1 eV were 0.3 eV from measured ones on average, and anion vacancies' 0.5 eV; those tests had no larger supercell and no relaxation in the hybrid. Any check of this hybrid's levels against measurement, here or in the notes, used r²SCAN's step from the supercell's highest filled level to the valence-band top. None was repeated with the hybrid's own step, which is used here. That step is calculated in our DFT code, and is taken to be the same in VASP."}, "notes": ["Charges from +2 to −2 were calculated, in a supercell of 72 atoms whose images lie 10.5 Å apart. There, at one mean-value k-point, away from Γ, VASP relaxed eight defect structures with PBEsol, and then, with r²SCAN, the best at each charge that the defect held. A relaxation stops, often at its first step in the second functional, once it is predicted to gain under 4 meV more in the first or 8 meV in the second, and that gain is counted. One that runs out of steps may have up to 50 meV left. The size correction (after Kumagai and Oba) uses a static permittivity of 46, from our DFT code's perturbation theory with r²SCAN. That functional gives this crystal a direct gap of only 0.40 eV, so the permittivity is a rough one, from a coarse k-mesh that avoids the points of high symmetry.", "This method can miss carriers that trap themselves on low-spin Co in its oxides, so it may miss one on Ru here, and a shallow level may in truth be deep.", "A shallow level's depth isn't the hybrid's own, since the model takes its mass and permittivity from the study in r²SCAN.", "The remaining notes are on the crystal's structure and ground state.", "In an intermetallic compound, boride, carbide or silicide of a transition metal, the gap in r²SCAN can be too wide as well as too narrow."], "caution": "Some of these results are doubtful; see the notes after them.", "structure": {"cell": {"a": 4.705}, "sites": [["Ru", "4a", 0.1207, 0.1207, 0.1207], ["Si", "4a", 0.4125, 0.4125, 0.4125]], "relaxed_in": "r²SCAN", "starting_structure": "a calculated one from the Materials Project"}, "values": {"host_band_gap_eV": 0.74, "stable_charges": [0, -1, -2], "transition_levels": [{"charges": "0/-1", "above_valence_band_eV": 0.01, "below_conduction_band_eV": 0.73, "kind": "shallow acceptor"}, {"charges": "-1/-2", "above_valence_band_eV": 0.04, "below_conduction_band_eV": 0.7, "kind": "shallow acceptor"}]}, "ground_state": {"method": "r²SCAN", "program": "our DFT code", "energy_above_hull_meV_per_atom": 0, "magnetic_order": "none"}, "notes_on_the_results": {"notes": ["VASP then relaxed the perfect cell and two of the defect's structures in HSE06, on the same lattice. The perfect cell's atoms moved by up to 0.02 Å, which gained 0.06 eV, and the defect's structures were given the same moves beforehand. The valence-band top is the perfect cell's highest level, moved by HSE06's own step from its k-point to the true top, and the gap of 0.7 eV is HSE06's by our DFT code. The step from the perfect cell's highest filled level to the valence-band top is 0.15 eV, by two HSE06 runs in our DFT code: the relaxed perfect supercell at its one k-point, and the crystal's own cell on a k-mesh, with its atoms given that part of the supercell's moves which keeps the crystal's symmetry. Having only one k-point shifts that level, usually downwards through the exact exchange, and counting the step from it cancels that error.", "With r²SCAN, VASP also relaxed the states that are stable or nearly so in a larger supercell, of 160 atoms whose images lie 14.1 Å apart, and corrected them likewise. That changed their energies by −0.03 eV at −2. HSE06 wasn't run in that cell, and its energies at those charges are given the same changes.", "As the Fermi level rises through the gap, the defect's charge goes from 0 to −1, then −2. (0/−1) is shallow: no deeper state of its hole was found, and a hydrogen-like model with a calculated band mass of 1.5 free-electron masses binds it by roughly 0.01 eV. (−1/−2) is shallow: no deeper state of its hole was found, and a hydrogen-like model with a calculated band mass of 1.5 free-electron masses binds it by roughly 0.04 eV. No positive state was found to be stable in the gap.", "Counting from the valence-band top, the study from r²SCAN's energies, in the same gap, has (0/−1) shallow, about 0.01 eV from the valence-band top by a hydrogen-like model; (−1/−2) shallow, about 0.04 eV from the valence-band top by a hydrogen-like model.", "At a charge of −2, its 7 nearest Si (at first 2.37 to 2.71 Å away) move about 0.1 Å inwards, and its 6 nearest Ru (at first 2.88 Å away) move about 0.05 Å inwards.", "In HSE06 some of the charge is in a band at a charge of −1, so that state is left out.", "The defect's own relaxation in HSE06 gained 0.01 eV at −2.", "These further numbers aren't settled. A state at a charge of −1 isn't counted, since some of the charge is in a band. If it is counted, then by HSE06's own states, at −1 and −2, (−1/−2) lies 0.13 eV above the valence-band top. The energy of so spread a hole depends on the cell. At its one k-point, the perfect crystal's highest filled level lies 0.15 eV below the valence-band top, and the hole gains up to 0.14 eV by exchange with itself."]}, "run_times": {"this_property": ["Our DFT code, r²SCAN single point (8 atoms, 5×5×5 k-mesh): 2 s on 4 vCPUs (AMD EPYC).", "Our DFT code, HSE06 single point with band energies, 3 runs (8 atoms, 128 k-points): from 31 s (bands at 3 k-points) to 77 s (bands at 10 k-points) on 16 vCPUs (AMD EPYC), summing to 3.0 min.", "Our DFT code, r²SCAN single point with band energies (8 atoms, 250 k-points, bands at 4 k-points): 3 s on 4 vCPUs (AMD EPYC).", "Our DFT code, r²SCAN DFPT permittivity and Born charges with their ground state (8 atoms, 5×5×5 k-mesh): 69 s on 4 vCPUs (AMD EPYC).", "Our DFT code, r²SCAN DFPT Γ-point phonons with their ground state (8 atoms, 5×5×5 k-mesh): 4.8 min on 4 vCPUs (AMD EPYC).", "pydefect, finite-size charge corrections, 10 runs: 2 to 3 s each on 4 vCPUs (AMD EPYC), summing to 21 s.", "Our DFT code, HSE06 single point of the perfect supercell for the step to the valence-band top (72 atoms, 1 k-point): 27 s on 16 vCPUs (Intel Xeon).", "Our DFT code, HSE06 single point with band edges, on the relaxed atoms, for the step to the valence-band top (8 atoms, 216 k-points): 13 s on 16 vCPUs (Intel Xeon).", "Our DFT code, HSE06 single point with band edges for the step to the valence-band top (8 atoms, 216 k-points): 58 s on 16 vCPUs (Intel Xeon).", "Its runs, timed or not, include those on the perfect crystal, and the semilocal search for the defect's structures."]}}